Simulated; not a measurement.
{"material": "amorphous Nb₃₅Ta₇Te₅₈ oxide", "nominal_atomic_percent": {"Nb": 10.9, "O": 68.85, "Ta": 2.18, "Te": 18.07}, "how_its_cells_were_made": "The learned potential PET-MAD-S 1.6 cooled 6 melts of about 100 atoms (starting temperature 3000 to 3700 K) at 66 to 82 K/ps, with its pressure corrected to DFT's, to 45% of their starting temperature, and then to 300 K in a few ps. VASP, in r²SCAN+rVV10 without spin, then relaxed each glass's atoms and volume at 0 K. Springs kept the hot anions from pairing. So fast a quench leaves more disorder than a real glass has, and the composition may really crystallise or unmix.", "cell": "Number 6 of 6. One cell's values scatter about the glass's.", "atoms_in_the_cell": {"Nb": 10, "O": 66, "Ta": 2, "Te": 18}, "structure": {"method": "A learned potential's quench, last relaxed in r²SCAN+rVV10 by our DFT code.", "cubic_cell_side_angstrom": 11.326, "positions_angstrom": {"Nb": [[5.79, 10.95, 3.37], [7.25, 7.92, 0.59], [3.24, 3.6, 1.72], [4.08, 7.24, 2.3], [9.17, 7.17, 9.26], [0.41, 6.33, 0.85], [11.27, 9.01, 3.16], [0.47, 0.56, 8.32], [5.92, 8.93, 8.63], [9.51, 4.75, 7.25]], "O": [[6.42, 2.33, 7.91], [5.63, 4.24, 9.68], [3.27, 3.86, 11.08], [2.94, 6.85, 3.7], [6.39, 9.83, 1.61], [0.59, 1.53, 6.54], [5.66, 7.14, 0.89], [7.84, 8.19, 8.57], [4.02, 10.88, 11.2], [7.78, 7.23, 4.94], [3.4, 4.95, 8.59], [0.99, 3.56, 5.05], [5.02, 3.99, 6.62], [4.0, 11.13, 2.52], [5.88, 1.26, 4.18], [4.88, 6.99, 5.83], [10.56, 8.57, 8.85], [5.12, 7.26, 8.5], [6.56, 9.23, 10.56], [10.27, 9.68, 1.77], [7.6, 4.89, 6.63], [8.98, 0.21, 6.49], [4.58, 9.98, 4.84], [6.28, 9.13, 6.8], [7.87, 6.6, 10.76], [2.37, 5.65, 6.01], [8.47, 11.08, 0.14], [4.89, 2.84, 2.0], [3.88, 5.55, 1.52], [7.03, 9.88, 4.27], [3.83, 9.27, 8.91], [1.38, 2.14, 8.8], [10.04, 6.06, 1.61], [8.99, 5.1, 9.09], [8.42, 2.25, 3.68], [10.85, 0.82, 1.11], [9.18, 8.56, 11.01], [9.04, 2.74, 7.66], [1.28, 4.85, 1.45], [3.35, 8.69, 1.33], [0.84, 7.51, 2.2], [0.17, 10.39, 6.99], [8.11, 7.73, 2.31], [10.47, 10.09, 4.56], [10.12, 0.69, 9.13], [0.74, 8.65, 11.22], [9.69, 4.09, 5.2], [6.33, 4.03, 4.14], [6.7, 0.85, 1.93], [5.67, 10.9, 8.8], [0.06, 4.27, 7.51], [1.57, 9.82, 3.19], [9.89, 3.7, 11.31], [5.47, 7.81, 3.4], [10.34, 7.43, 4.05], [3.01, 4.18, 3.58], [2.13, 6.46, 10.71], [10.78, 3.24, 2.64], [3.26, 11.32, 7.05], [7.52, 3.6, 1.43], [11.03, 6.5, 10.19], [7.91, 2.17, 10.23], [9.76, 6.57, 7.33], [1.57, 10.75, 9.35], [2.01, 2.18, 1.71], [2.55, 8.62, 6.16]], "Ta": [[6.28, 8.25, 5.09], [6.71, 2.67, 2.81]], "Te": [[3.7, 11.15, 9.1], [6.57, 11.11, 0.2], [3.89, 5.55, 10.41], [8.95, 6.39, 3.34], [10.17, 10.18, 11.24], [8.11, 4.0, 10.87], [3.47, 7.0, 7.03], [10.21, 2.5, 4.33], [4.7, 3.24, 8.41], [8.22, 1.3, 8.49], [2.83, 10.36, 5.48], [1.68, 5.32, 4.24], [1.49, 3.16, 6.95], [6.75, 3.36, 5.96], [0.11, 2.55, 0.89], [0.95, 7.89, 9.52], [9.79, 9.89, 6.33], [2.75, 10.49, 1.27]]}}, "density": {"method": "The volume that VASP's r²SCAN+rVV10 gave after the learned potential's quench.", "known_error": "It was 4% from the measured density (root mean square) in 45 oxide glasses and dense films.", "g_per_cm3": 5.31}, "thermal_conductivity": {"method": "Calculated by the harmonic theory of Allen and Feldman, in r²SCAN+rVV10 without spin, by our plane-wave PAW DFT code. That relaxed the cell's atoms again at its volume, to 0.003 eV/Å, and found its force constants by perturbation theory, at 500 eV and Γ. They were interpolated to 4×4×4 wavevectors, with the long-ranged forces of the Born charges. A mode's diffusivity sums its couplings to the others by the heat flux, and we gave that sum's delta function a Gaussian's standard deviation of 1 meV, which is four spacings of the lower half of the modes. The modes have Bose–Einstein statistics, and the structure is frozen at every temperature. Anharmonicity, the long free paths of sound waves, any electrons' heat and a film's interfaces are left out.", "known_error": "It usually reads low, and it failed its check on films. For about 55 bulk oxide glasses at room temperature, it gave a median 0.8 of the measured value, and 0.65 to 1.1 for eight in ten. About a quarter of those were measured as diffusivities, which we multiplied by our own heat capacities. For 19 oxide and nitride films the median was 0.8 too, but that range was 0.5 to 1.6, and it predicted the changes between one laboratory's films no better than assuming none. In–Zn and In–Ga–Zn oxides read 0.45 to 0.75, and no oxide of Hf or Zr could be checked. Other temperatures are nearly unchecked, and the cold values can be much lower still, as Si₃N₄'s was at 100 K.", "cautions": ["Some of these results are doubtful; see the notes after them."], "at_300_k_w_per_m_k": 0.641, "along_x_y_and_z_at_300_k_w_per_m_k": [0.661, 0.53, 0.733], "by_temperature_w_per_m_k": {"100 K": 0.358, "150 K": 0.471, "200 K": 0.548, "250 K": 0.602, "300 K": 0.641, "400 K": 0.692, "500 K": 0.72, "600 K": 0.738}, "notes_on_the_results": {"cautions": ["In this cell, some interpolated modes away from Γ are imaginary, and are left out."]}}, "dielectric_response": {"method": "Perturbation theory in r²SCAN+rVV10 by our DFT code, on a shifted 2×2×2 mesh, with the ions' part from the harmonic modes at Γ. One soft mode can dominate that part in a cell.", "known_error": "These weren't themselves checked against measurements. In 356 oxide cells both constants were a median 2% above those of a method in VASP, whose static constant erred by about 25% against measured oxides. That one was 1.6 to 1.8 times too high for five of nine films with much La or Zr, and only 0.4 to 0.6 of the four highest measured constants, those of Nb₂O₅, SrTa₂O₆, LaLuO₃ and a bismuth borate.", "electronic_dielectric_constant": 4.68, "static_dielectric_constant": 39.5, "mean_born_charges_e": {"Nb": 6.0, "O": -2.4, "Ta": 6.98, "Te": 4.69}}, "run_times": ["r²SCAN+rVV10 relaxation, perturbation theory with a field and Allen–Feldman sums in our DFT code (96 atoms): 788 s on 16 vCPUs (AMD EPYC)."]}